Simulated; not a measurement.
{"formula": "MgTi4AlN2", "space_group": "P-6m2", "property": "optical response and colour of a metal", "method": {"name": "r²SCAN", "program": "dft", "known_error": "In our tests on 21 metals, its reflectance near 633 nm missed the measured one by 4 percentage points in the median, but by 19 to 28 in copper, TiN and AuAl₂, and in an earlier test by 38 in VN."}, "notes": ["The spectrum is that of independent particles, without local fields or spin–orbit coupling. The free electrons' damping isn't calculated, but taken as 0.1 eV. The transitions between bands are smeared by 0.1 eV, and their lifetimes, which would smooth peaks and dips, are left out.", "A reflectance is a flat surface's at normal incidence, and the colour is that of its mirror reflection in daylight. They and ε are means over polarisations. The film is free-standing and has that mean ε, and the sunlight is AM1.5G. The sphere is far smaller than the wavelength, and a value for a range is a mean over photon energy.", "The lowest plasmon is taken as the first energy at which ε₁ rises through zero with an ε₂ under 2, or under 5 if that zero is sharp. The strongest peak of energy loss can lie far higher. Over 8 eV ε₁ often grazes zero, so the plasmon can be many eV wide, and another zero could have counted. Its energy hasn't been tested against measurement."], "values": {"unscreened_plasma_energy_of_free_electrons_eV": 2.44, "least_unscreened_plasma_energy_over_polarisations_eV": 1.45, "polarisation_of_plasmon_and_onset": "across c", "lowest_plasmon_eV": 15.1, "interband_onset_eV": null, "reflectance_percent": {"450 nm": 48, "550 nm": 48, "633 nm": 48, "650 nm": 47}, "permittivity_at_633_nm": {"ε1": 4.0, "ε2": 17}, "interband_ε2": {"0.5 eV": 57, "0.75 eV": 49, "1 eV": 41, "1.25 eV": 25, "1.5 eV": 19, "2 eV": 18, "3 eV": 12, "5 eV": 11}, "colour_CIELAB": {"L*": 75, "a*": -1, "b*": 1, "C*": 1}, "sunlight_absorbed_by_an_opaque_piece_percent": 46, "daylight_through_a_10_nm_film_percent": 27, "width_of_hyperbolic_range_eV": 0.0, "absorption_of_a_small_sphere_in_water_um2_per_um3": {"400 to 700 nm": 16, "700 to 1350 nm": 6.3}, "mean_interband_ε2_from_800_to_2500_nm": 37}, "structure": {"cell": {"a": 3.008, "c": 14.084}, "sites": [["Mg", "1a", 0, 0, 0], ["Ti", "2g", 0, 0, 0.3418], ["Ti", "2h", "1/3", "2/3", 0.1797], ["Al", "1d", "1/3", "2/3", 0.5], ["N", "2i", "2/3", "1/3", 0.259]], "relaxed_in": "r²SCAN", "starting_structure": "a calculated one from the Open Quantum Materials Database"}, "ground_state": {"method": "r²SCAN", "program": "dft", "energy_above_hull_meV_per_atom": 41, "magnetic_order": "none"}, "notes_on_the_results": {"notes": ["The free electrons' plasma energy is 2.44 eV (2.8 across c and 1.4 along c). The plasmon is given for light polarised across c, where the crystal conducts best. That polarisation's ε₁ first rises through zero at 0.36 eV, but with an ε₂ of 69 that is too damped to count as a plasmon. The lowest zero that is sharp, or has little loss, is the plasmon at 15.10 eV.", "Up to 8 eV, the mean ε₂ of the transitions between bands has a local peak of 12 at 4.7 eV. For light polarised across c, the ε₂ of the transitions between bands is already over 1 at 0.3 eV, the lowest energy that is looked at, so no onset is given. A clear window, in which it stays under 1 just above the plasmon, is looked for only where the plasmon lies under 5 eV.", "At 633 nm, depending on the polarisation, it reflects 46% across c and 53% along c, a contrast of 7 points.", "The absorption of a small sphere of it in water has no strong, clear peak between 0.5 and 5 eV, but rises to 44 μm² per μm³ by 5 eV. The sphere's plasmon needs ε₁ near −3.5 and a small ε₂.", "From 0.90 eV to 1.64 eV, ε₁ is negative for one polarisation and positive for another, and that is the widest of several such stretches. But to count as hyperbolic it has to be larger in size than ε₂ in both, and no such range is 0.05 eV wide. Within that stretch it comes nearest at 1.43 eV, where ε is −3.0 + 19i across c and 3.3 + 20i along c."]}, "run_times": {"this_property": ["r²SCAN single point with independent-particle optics (8 atoms, 588 k-points, 92 bands, k·p interpolation between the k-points): 63 s on 4 vCPUs (AMD EPYC)."]}}